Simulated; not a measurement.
{"formula": "Y3As2S", "space_group": "P-3m1", "property": "Bader charges", "method": {"name": "r²SCAN, with Bader's analysis of the density", "program": "our DFT code", "known_error": "In our tests on over 100 crystals, our DFT code's and VASP's mean charges of an element differed by 0.01 e in the median, and by about 0.3 e at most, in perchlorates, where our DFT code's match a calculation with all the electrons."}, "notes": ["A Bader charge is not an oxidation state: in a salt it's usually smaller, and in an alloy it also counts how the atoms share the space.", "Our own script averages the atoms' charges, and gives any maximum of the density on a bond between two like atoms of a non-metal or metalloid to those atoms.", "Electrons between the atoms, as in an electride, count as an atom's unless the density has a maximum there."], "caution": "The crystal's structure or ground state is in some doubt; see the notes after the results.", "values": {"mean_charges_e": {"Y": 1.8, "As": -1.9, "S": -1.6}, "mean_basin_volumes_Å3": {"Y": 15.5, "As": 32.8, "S": 29.1}}, "structure": {"cell": {"a": 4.057, "c": 9.906}, "sites": [["Y", "1a", 0, 0, 0], ["Y", "2d", "1/3", "2/3", 0.3337], ["As", "2d", "1/3", "2/3", 0.8286], ["S", "1b", 0, 0, 0.5]], "relaxed_in": "r²SCAN", "starting_structure": "a calculated one from the Open Quantum Materials Database"}, "ground_state": {"method": "r²SCAN", "program": "our DFT code", "energy_above_hull_meV_per_atom": 13, "magnetic_order": "none"}, "notes_on_the_results": {"notes": ["The remaining notes are on the crystal's structure and ground state.", "The crystal lies 13 meV per atom above another structure of this formula, one from Alexandria in space group Immm."]}, "run_times": {"this_property": ["Our DFT code, r²SCAN single point with Bader charges (6 atoms, 576 k-points): 14 s on 4 vCPUs (AMD EPYC)."]}}